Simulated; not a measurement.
{"formula": "Sr2TiSnO6", "space_group": "Fm-3m", "property": "elastic stiffness", "method": {"name": "r²SCAN, from the stresses under strains of about 1% with the atoms relaxed, at 0 K", "program": "dft", "known_error": "In our tests of r²SCAN on semiconductors and insulators without moments, the bulk modulus was typically 6% from the measured one (167 crystals), and the shear modulus 4%, mostly too high (57)."}, "notes": ["The constants are the independent ones, in Voigt's notation.", "The first three moduli are a polycrystal's, as Hill's means of Reuss's and Voigt's bounds, and they give the sound speeds and the Debye temperature. The hydrostatic bulk modulus is a single crystal's, in the limit of zero pressure. The minimum conductivity is Cahill's estimate of what vibrations alone would carry in the same solid fully disordered, at high temperature, and isn't the crystal's.", "An elastically stable crystal can still have unstable vibrations.", "The values leave out spin–orbit coupling.", "The remaining notes are on the crystal's structure and ground state.", "In a wide-gap oxide of Ti, V, Nb, Ta, Mo or W, the gap in r²SCAN is typically 0 to 15% below the measured edge of absorption, by our tests."], "structure": {"cell": {"a": 7.968}, "sites": [["Sr", "8c", 0.25, 0.25, 0.25], ["Ti", "4a", 0, 0, 0], ["Sn", "4b", 0.5, 0.5, 0.5], ["O", "24e", 0.2445, 0, 0]], "relaxed_in": "r²SCAN", "starting_structure": "a calculated one from the Materials Project"}, "values": {"bulk_modulus_GPa": 177, "shear_modulus_GPa": 107, "young_modulus_GPa": 268, "poisson_ratio": 0.25, "elastically_stable": true, "elastic_constants_GPa": {"C11": 330, "C12": 101, "C44": 103}, "density_g_per_cm3": 5.75, "hydrostatic_bulk_modulus_GPa": 177, "bulk_modulus_bounds_GPa": [177, 177], "shear_modulus_bounds_GPa": [107, 107], "universal_anisotropy_index": 0.01, "bulk_over_shear_modulus": 1.66, "young_moduli_along_x_y_z_GPa": [283, 283, 283], "linear_compressibilities_along_x_y_z_per_TPa": [1.88, 1.88, 1.88], "longitudinal_sound_speed_km_per_s": 7.46, "transverse_sound_speed_km_per_s": 4.32, "mean_sound_speed_km_per_s": 4.79, "debye_temperature_K": 612, "minimum_lattice_thermal_conductivity_W_per_m_K": 1.7}, "ground_state": {"method": "r²SCAN", "program": "dft", "energy_above_hull_meV_per_atom": 16, "magnetic_order": "none"}, "run_times": {"this_property": ["r²SCAN relaxation in a fixed cell for the elastic constants, 2 runs (10 atoms, 5×5×5 k-mesh, 3 steps): 18 s each on 4 vCPUs (Intel Xeon)."]}}